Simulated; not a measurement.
{"formula": "Sr2Pt3Ga5", "space_group": "Ibam", "property": "electric field gradients and quadrupole couplings", "method": {"name": "r²SCAN", "program": "dft", "known_error": "These runs use's own PAW data, which differ from the ground state's."}, "notes": ["The gradients are for atoms at rest. Vzz is the tensor's principal value of largest size. A coupling is the size of eQVzz/h, for the isotope's tabulated quadrupole moment Q (Stone, IAEA, INDC(NDS)-0833, 2021). A site's number counts its element's sites in the structure's order.", "Spin–orbit coupling is left out, which can move the gradients at and beside Pt. In our tests it moved some heavy elements' by next to nothing, and Bi's in Bi₂Se₃ by over half."], "caution": "Some of these results are doubtful; see the notes after them.", "structure": {"cell": {"a": 10.411, "b": 12.66, "c": 5.965}, "sites": [["Sr", "8j", 0.2299, 0.3663, 0], ["Pt", "4a", 0, 0, 0.25], ["Pt", "8j", 0.1034, 0.6399, 0], ["Ga", "4b", 0.5, 0, 0.25], ["Ga", "8g", 0, 0.2176, 0.25], ["Ga", "8j", 0.1578, 0.1016, 0]], "relaxed_in": "r²SCAN", "starting_structure": "a calculated one from the Alexandria database"}, "values": {"sites": {"Sr": {"Vzz_1e21_V_per_m2": 1.38, "asymmetry": 0.03, "isotope": "87Sr", "quadrupole_coupling_size_MHz": 10.2, "highest_NQR_line_MHz": 1.7}, "Pt1": {"Vzz_1e21_V_per_m2": -5.18, "asymmetry": 0.01, "Vzz_axis": "along a"}, "Pt2": {"Vzz_1e21_V_per_m2": -17.7, "asymmetry": 0.74, "Vzz_axis": "at 51° to its shortest bond (to Ga)"}, "Ga1": {"Vzz_1e21_V_per_m2": -4.52, "asymmetry": 0.45, "isotope": "69Ga", "quadrupole_coupling_size_MHz": 18.7, "highest_NQR_line_MHz": 9.66}, "Ga2": {"Vzz_1e21_V_per_m2": 3.44, "asymmetry": 0.86, "isotope": "69Ga", "quadrupole_coupling_size_MHz": 14.2, "highest_NQR_line_MHz": 7.94}, "Ga3": {"Vzz_1e21_V_per_m2": -6.61, "asymmetry": 0.56, "isotope": "69Ga", "quadrupole_coupling_size_MHz": 27.3, "highest_NQR_line_MHz": 14.4}}}, "ground_state": {"method": "r²SCAN", "program": "dft", "energy_above_hull_meV_per_atom": 0, "magnetic_order": "none"}, "notes_on_the_results": {"notes": ["At Pt1, a coarser mesh of k-points changes the gradient by 7%.", "By Löwdin's projections in the DFT code, Pt1's d orbitals hold 8.95 electrons, and dxy + dx²−y² − (dxz + dyz)/2 − dz² is −0.05, with z along the axis of Vzz; Pt2's d orbitals hold 9.01 electrons, and dxy + dx²−y² − (dxz + dyz)/2 − dz² is +0.08, with z along the axis of Vzz. These counts move charge from anions to cations, so they compare only between sites with like neighbours, and to about 0.03 electron. A positive imbalance makes Vzz more positive, but uneven p orbitals, which aren't counted, often outweigh it.", "The gradient at Pt1 and Pt2 is what is left of large parts that cancel.", "At Sr, Ga1, Ga2 and Ga3, a coarser mesh of k-points may change the gradient by up to a quarter, or by 0.04 × 10²¹ V/m² where it is small.", "We haven't compared a gradient at Pt1 and Pt2 with measurement, so the known error doesn't cover it.", "Where the asymmetry is near 1, Vzz's sign and axis say little."]}, "run_times": {"this_property": ["r²SCAN single point with electric field gradients (20 atoms, 540 k-points): 3.9 min on 4 vCPUs (Intel Xeon).", "r²SCAN single point with electric field gradients on a coarser k-mesh as a check (20 atoms, 288 k-points): 2.9 min on 4 vCPUs (Intel Xeon).", "r²SCAN single point (20 atoms, 288 k-points): 27 s on 16 vCPUs (AMD EPYC).", "Together these used 34 vCPU-minutes."]}}